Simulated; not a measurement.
{"case": "Mg in place of Ge or Si at the interface of Ge on Si(110)", "method": "The results below are calculated by density functional theory, and not measured. Each follows the name of its functional. The learned potential PET-MAD relaxed 142 starting structures. From its lowest and displacements of the best, r²SCAN in our DFT code (PAW, 500 eV, Gaussian smearing of 0.1 eV) relaxed 27 to 0.02 eV/Å on a shifted 3×3 k-mesh, and gave the listed sites' values on 9×6. The cell keeps the clean superlattice's size. HSE06, also in our DFT code, ran on the whole cell at r²SCAN's structures. Its value is its difference from r²SCAN on 3×3, added to r²SCAN's. Taking that on 2×2 instead moves the energies and shifts that are given by up to 0.01 eV. For 1 of HSE06's sites our DFT code warned that a state with a gap or unpaired electrons might lie lower, which wasn't pursued. Band edges are the bulk crystal's in the same functional, placed in the cell by the potential at its atoms. For the lower density, only each region's lowest site, and any undistorted rival of a distorted one, were relaxed again by r²SCAN in a wider cell, with spin where they had it and values on 4×4. The meshes leave a change of under about 0.03 eV between the densities unresolved. A site has spin only where a moment is given. Nothing has spin–orbit coupling.", "check_against_measurements": "Eight partition energies, of B, P and As between Si or Ge and SiGe and of Be and Zn at junctions on GaAs and InP, were compared with values worked out from measured concentrations, after scaling to the measured alloy where that differed. r²SCAN had the preferred side right in all eight and missed them by 0.05 eV (root mean square), and HSE06 by 0.07 eV, against 0.12 eV for guessing no preference. Arsenic was tested only against Ge, and the values on Si are means over two ordered alloys, of which that with 25% Ge gave P no preference. No measurement tested the segregation energies to the interface itself, the shifts, the offsets, any interstitial, any other dopant or host, or any other sort of junction.", "numerical_checks": "In 13 cases at such junctions, r²SCAN single points in VASP came within 0.02 eV of our DFT code's for one segregation energy each and any shift, and a finer k-mesh moved those by up to 0.02 eV. A longer search found no lower site for that energy. In eight more, with Li, Na, Cu, Br, Tl, Pb, Sc and Cd, r²SCAN in VASP came within 0.03 eV.", "limits": "This is one ordered interface at 0 K, with one dopant atom in each cell. It has no steps, dislocations, vacancies, clusters or second phases, which can dominate a real sample, and nothing tests whether so much of the dopant would dissolve.", "interface": "Calculated figures here are r²SCAN's, unless another method is named. The cell is a coherent (110) superlattice of 27 Å of Si and 29 Å of Ge, in the diamond structure, at r²SCAN's lattice constant of Si (a = 5.444 Å). The Ge is compressed by 4.1% in the plane. In r²SCAN the clean cell has a gap of only 0.04 eV on a k-mesh through Γ, so a small shift of the bands can move charge between the layers. The strained Ge's own valence and conduction bands overlap slightly in r²SCAN. The atoms and the period were relaxed in r²SCAN from the ideal lattice's sites. No intermixed or stepped interface was tried, and there are no dislocations.", "definitions": "The segregation energy is that of the cell with Mg on the lowest site found at the interface, less that with it on the lowest found in one side's interior, both in place of Ge or Si. It is negative where the dopant prefers the interface, which reaches from about 5.0 Å under the boundary to 4.1 Å over it. The boundary is the height at which Si, below, meets Ge. The energies in sites count from that lowest site at the interface. Every cell is neutral and has one dopant, so in an interior too the dopants form a sheet. Its carriers can pass to the other side, 1 to 2 nm away, so that reference isn't a bulk crystal's at a set Fermi level. The shift is the rise that the dopant gives to the bands of Ge against those of Si, from the electrostatic potential at each side's deep atoms, followed along its slope to the boundary. Only one of the cell's two interfaces is doped. An offset is the edge of Ge less that of Si. Mg was also tried as an interstitial, with DFT only where the potential put that near the lowest. Sites that replace different atoms are compared at the chemical potentials that the crystals Si and Ge set.", "dopant_density_in_1e14_per_cm2": 1.59, "segregation_energy_eV": {"from the interior of Si": {"r2SCAN": -0.99, "HSE06": -1.02}, "from the interior of Ge": {"r2SCAN": 0.08, "HSE06": 0.07}}, "band_offset_shift_eV": {"r2SCAN": null, "HSE06": null}, "lowest_site_at_the_interface": {"relaxed_in": "r2SCAN", "place": "the second atomic layer of Ge", "sort": "in place of Ge", "height_over_the_boundary_A": 3.1, "neighbours": "4 Ge at 2.49 to 2.56 Å", "replaces_atom": 91}, "partition_energy_eV": {"inside Ge less inside Si": {"r2SCAN": -1.07, "HSE06": -1.09}}, "band_offsets_eV": {"r2SCAN": {"clean": {"valence": 0.85, "conduction": 0.02}}, "HSE06": {"clean": {"valence": 0.9, "conduction": -0.02}}}, "at_a_lower_density_in_r2SCAN": {"dopant_density_in_1e14_per_cm2": 0.8, "segregation_energy_eV": {"from the interior of Si": -1.01, "from the interior of Ge": 0.07}, "band_offset_shift_eV": null, "neighbours_at_the_interface": "4 Ge at 2.48 to 2.52 Å"}, "over_all_sorts_of_site_in_r2SCAN": {"lowest_sort": {"at the interface": "in place of Ge", "inside Si": "as an interstitial", "inside Ge": "in place of Ge"}, "segregation_energy_eV": {"from the interior of Si": -0.94, "from the interior of Ge": 0.08}, "band_offset_shift_eV": null}, "sites": [{"relaxed_in": "r2SCAN", "place": "the interior of Si", "sort": "as an interstitial", "height_over_the_boundary_A": -14.4, "neighbours": "10 Si at 2.50 to 2.78 Å", "counts_as_the_interface": false, "energy_eV": {"r2SCAN": 0.94}}, {"relaxed_in": "r2SCAN", "place": "the interior of Si", "sort": "in place of Si", "height_over_the_boundary_A": -14.4, "neighbours": "4 Si at 2.54 to 2.60 Å", "replaces_atom": 37, "counts_as_the_interface": false, "energy_eV": {"r2SCAN": 0.99, "HSE06": 1.02}}, {"relaxed_in": "r2SCAN", "place": "the fifth atomic layer of Si", "sort": "in place of Si", "height_over_the_boundary_A": -8.7, "neighbours": "4 Si at 2.53 to 2.60 Å", "replaces_atom": 55, "counts_as_the_interface": false, "energy_eV": {"r2SCAN": 0.97}}, {"relaxed_in": "r2SCAN", "place": "the third atomic layer of Si", "sort": "in place of Si", "height_over_the_boundary_A": -4.8, "neighbours": "4 Si at 2.53 to 2.59 Å", "replaces_atom": 67, "counts_as_the_interface": true, "energy_eV": {"r2SCAN": 0.92}, "band_offset_shift_eV": {"r2SCAN": null}}, {"relaxed_in": "r2SCAN", "place": "the second atomic layer of Si", "sort": "in place of Si", "height_over_the_boundary_A": -2.9, "neighbours": "4 Si at 2.53 to 2.58 Å", "replaces_atom": 73, "counts_as_the_interface": true, "energy_eV": {"r2SCAN": 0.89}, "band_offset_shift_eV": {"r2SCAN": null}}, {"relaxed_in": "r2SCAN", "place": "the first atomic layer of Si", "sort": "in place of Si", "height_over_the_boundary_A": -1.0, "neighbours": "1 Ge at 2.52 Å and 3 Si at 2.53 to 2.56 Å", "replaces_atom": 79, "counts_as_the_interface": true, "energy_eV": {"r2SCAN": 0.64}, "band_offset_shift_eV": {"r2SCAN": null}}, {"relaxed_in": "r2SCAN", "place": "the first atomic layer of Ge", "sort": "in place of Ge", "height_over_the_boundary_A": 1.0, "neighbours": "1 Si at 2.50 Å and 3 Ge at 2.51 to 2.58 Å", "replaces_atom": 85, "counts_as_the_interface": true, "energy_eV": {"r2SCAN": 0.22}, "band_offset_shift_eV": {"r2SCAN": null}}, {"relaxed_in": "r2SCAN", "place": "the second atomic layer of Ge", "sort": "in place of Ge", "height_over_the_boundary_A": 3.1, "neighbours": "4 Ge at 2.49 to 2.56 Å", "replaces_atom": 91, "counts_as_the_interface": true, "energy_eV": {"r2SCAN": 0.0, "HSE06": 0.0}, "band_offset_shift_eV": {"r2SCAN": null, "HSE06": null}}, {"relaxed_in": "r2SCAN", "place": "the interior of Ge", "sort": "in place of Ge", "height_over_the_boundary_A": 13.3, "neighbours": "4 Ge at 2.50 to 2.55 Å", "replaces_atom": 121, "counts_as_the_interface": false, "energy_eV": {"r2SCAN": -0.08, "HSE06": -0.07}}], "change_in_an_electrons_potential_energy": {"about": "In r²SCAN, with the dopant on that lowest site: the median over the other atoms in slices of 4 Å, against the deep atoms of Si.", "height_over_the_boundary_A": [-25, -21, -17, -13, -10, -6, -2, 2, 6, 10, 14, 18, 23, 27], "eV": [-0.13, -0.09, -0.05, 0.0, 0.05, 0.11, 0.16, 0.12, 0.03, -0.07, -0.15, -0.18, -0.19, -0.17]}, "why_null": ["For r²SCAN's shift, HSE06's shift, the lower density's shift, the shift over all sorts of site and a shift in sites: the doped cell has a partly filled band or bent bands, so that the shift depends on where it's read."], "structures": {"about": "Cartesian positions in Å, both relaxed in r²SCAN. The doped one has the lowest site at the interface, and began from PET-MAD's relaxed structure. Atoms count from 1.", "cell": [[6.668, 0.0, 0.0], [0.0, 9.4299, 0.0], [0.0, 0.0, 55.6069]], "boundary_z": 26.69, "clean": ["Si -0.008 0.008 0.714", "Si 2.214 3.151 0.714", "Si 4.436 6.295 0.714", "Si 4.455 8.639 0.714", "Si 0.010 2.352 0.714", "Si 2.232 5.495 0.714", "Si 1.113 8.643 2.623", "Si 3.336 2.357 2.623", "Si 5.559 5.500 2.623", "Si 3.331 0.003 2.623", "Si 5.554 3.147 2.623", "Si 1.109 6.290 2.623", "Si 4.445 8.645 4.545", "Si -0.001 2.358 4.545", "Si 2.222 5.502 4.545", "Si -0.001 0.001 4.545", "Si 2.222 3.145 4.545", "Si 4.444 6.288 4.545", "Si 3.334 0.001 6.469", "Si 5.557 3.144 6.469", "Si 1.111 6.287 6.470", "Si 1.111 8.645 6.469", "Si 3.333 2.359 6.469", "Si 5.556 5.502 6.469", "Si -0.001 0.000 8.394", "Si 2.222 3.144 8.394", "Si 4.445 6.287 8.394", "Si 4.444 8.645 8.394", "Si -0.001 2.358 8.394", "Si 2.222 5.501 8.394", "Si 1.110 8.644 10.318", "Si 3.333 2.358 10.318", "Si 5.556 5.501 10.318", "Si 3.333 0.000 10.319", "Si 5.556 3.143 10.319", "Si 1.111 6.287 10.319", "Si 4.444 8.644 12.243", "Si -0.001 2.357 12.243", "Si 2.222 5.501 12.243", "Si 0.000 0.000 12.243", "Si 2.223 3.144 12.243", "Si 4.445 6.287 12.243", "Si 3.333 0.000 14.168", "Si 5.556 3.143 14.168", "Si 1.110 6.286 14.168", "Si 1.110 8.644 14.168", "Si 3.332 2.357 14.168", "Si 5.555 5.501 14.168", "Si -0.001 0.000 16.092", "Si 2.222 3.143 16.092", "Si 4.445 6.287 16.092", "Si 4.444 8.644 16.092", "Si -0.001 2.357 16.092", "Si 2.222 5.501 16.092", "Si 1.110 8.644 18.017", "Si 3.333 2.357 18.017", "Si 5.555 5.500 18.017", "Si 3.333 0.000 18.017", "Si 5.556 3.143 18.016", "Si 1.111 6.286 18.017", "Si 4.444 8.644 19.941", "Si -0.001 2.357 19.941", "Si 2.221 5.500 19.941", "Si -0.001 -0.001 19.941", "Si 2.222 3.143 19.941", "Si 4.444 6.286 19.941", "Si 3.334 0.000 21.865", "Si 5.556 3.143 21.866", "Si 1.110 6.287 21.866", "Si 1.111 8.644 21.865", "Si 3.334 2.357 21.865", "Si 5.556 5.500 21.865", "Si -0.004 0.001 23.787", "Si 2.219 3.144 23.787", "Si 4.442 6.288 23.787", "Si 4.447 8.641 23.787", "Si 0.001 2.354 23.787", "Si 2.224 5.498 23.788", "Si 1.119 8.637 25.697", "Si 3.342 2.350 25.696", "Si 5.565 5.492 25.696", "Si 3.324 0.006 25.696", "Si 5.546 3.148 25.696", "Si 1.101 6.293 25.696", "Ge 4.414 8.664 27.679", "Ge -0.031 2.378 27.678", "Ge 2.192 5.520 27.678", "Ge 0.029 -0.022 27.678", "Ge 2.251 3.121 27.678", "Ge 4.474 6.265 27.678", "Ge 3.356 -0.017 29.737", "Ge 5.579 3.126 29.737", "Ge 1.133 6.270 29.737", "Ge 1.086 8.660 29.737", "Ge 3.309 2.374 29.737", "Ge 5.531 5.516 29.737", "Ge 0.020 -0.015 31.788", "Ge 2.242 3.128 31.788", "Ge 4.465 6.271 31.787", "Ge 4.422 8.659 31.788", "Ge -0.024 2.372 31.788", "Ge 2.199 5.515 31.788", "Ge 1.089 8.659 33.836", "Ge 3.311 2.373 33.836", "Ge 5.534 5.515 33.836", "Ge 3.354 -0.014 33.837", "Ge 5.576 3.128 33.837", "Ge 1.131 6.272 33.836", "Ge 4.422 8.659 35.885", "Ge -0.023 2.372 35.886", "Ge 2.199 5.515 35.885", "Ge 0.019 -0.015 35.885", "Ge 2.242 3.128 35.885", "Ge 4.465 6.272 35.885", "Ge 3.354 -0.015 37.935", "Ge 5.577 3.128 37.935", "Ge 1.131 6.272 37.934", "Ge 1.089 8.659 37.934", "Ge 3.311 2.372 37.935", "Ge 5.533 5.516 37.934", "Ge 0.020 -0.015 39.984", "Ge 2.243 3.128 39.984", "Ge 4.465 6.272 39.984", "Ge 4.423 8.659 39.984", "Ge -0.023 2.372 39.984", "Ge 2.199 5.515 39.984", "Ge 1.089 8.659 42.033", "Ge 3.311 2.372 42.033", "Ge 5.534 5.515 42.033", "Ge 3.354 -0.015 42.033", "Ge 5.577 3.128 42.033", "Ge 1.131 6.272 42.033", "Ge 4.423 8.659 44.082", "Ge -0.022 2.372 44.082", "Ge 2.200 5.516 44.082", "Ge 0.021 -0.015 44.083", "Ge 2.243 3.128 44.082", "Ge 4.466 6.272 44.082", "Ge 3.355 -0.015 46.131", "Ge 5.578 3.128 46.132", "Ge 1.132 6.272 46.132", "Ge 1.090 8.659 46.132", "Ge 3.312 2.372 46.131", "Ge 5.534 5.515 46.131", "Ge 0.022 -0.014 48.181", "Ge 2.244 3.128 48.180", "Ge 4.466 6.272 48.180", "Ge 4.424 8.659 48.180", "Ge -0.021 2.373 48.180", "Ge 2.201 5.516 48.180", "Ge 1.091 8.659 50.229", "Ge 3.313 2.373 50.229", "Ge 5.535 5.516 50.229", "Ge 3.356 -0.015 50.229", "Ge 5.579 3.128 50.229", "Ge 1.133 6.271 50.229", "Ge 4.422 8.661 52.279", "Ge -0.023 2.374 52.279", "Ge 2.199 5.518 52.279", "Ge 0.024 -0.016 52.279", "Ge 2.247 3.127 52.279", "Ge 4.469 6.270 52.279", "Ge 3.365 -0.020 54.339", "Ge 5.587 3.122 54.339", "Ge 1.142 6.266 54.339", "Ge 1.082 8.665 54.339", "Ge 3.305 2.379 54.339", "Ge 5.527 5.522 54.339"], "doped": ["Si -0.002 -0.006 0.605", "Si 2.220 3.138 0.604", "Si 4.443 6.281 0.604", "Si 4.463 8.624 0.605", "Si 0.018 2.337 0.605", "Si 2.240 5.481 0.604", "Si 1.123 8.628 2.508", "Si 3.345 2.342 2.508", "Si 5.568 5.485 2.508", "Si 3.338 -0.011 2.508", "Si 5.561 3.133 2.508", "Si 1.116 6.276 2.508", "Si 4.454 8.630 4.425", "Si 0.009 2.343 4.425", "Si 2.232 5.486 4.425", "Si 0.007 -0.013 4.425", "Si 2.230 3.130 4.425", "Si 4.453 6.274 4.425", "Si 3.342 -0.013 6.344", "Si 5.564 3.130 6.345", "Si 1.119 6.273 6.345", "Si 1.120 8.630 6.344", "Si 3.343 2.343 6.345", "Si 5.565 5.486 6.345", "Si 0.008 -0.014 8.264", "Si 2.230 3.129 8.265", "Si 4.453 6.273 8.265", "Si 4.454 8.629 8.263", "Si 0.009 2.342 8.265", "Si 2.231 5.486 8.265", "Si 1.120 8.629 10.183", "Si 3.343 2.342 10.185", "Si 5.565 5.485 10.185", "Si 3.342 -0.014 10.181", "Si 5.565 3.129 10.185", "Si 1.119 6.272 10.185", "Si 4.454 8.628 12.100", "Si 0.009 2.342 12.105", "Si 2.231 5.485 12.105", "Si 0.008 -0.015 12.103", "Si 2.231 3.129 12.105", "Si 4.453 6.272 12.105", "Si 3.342 -0.015 14.017", "Si 5.565 3.128 14.026", "Si 1.119 6.272 14.026", "Si 1.121 8.628 14.022", "Si 3.343 2.342 14.025", "Si 5.565 5.484 14.026", "Si 0.008 -0.015 15.942", "Si 2.231 3.129 15.947", "Si 4.453 6.271 15.946", "Si 4.455 8.627 15.933", "Si 0.009 2.341 15.946", "Si 2.231 5.485 15.947", "Si 1.121 8.628 17.861", "Si 3.343 2.342 17.867", "Si 5.565 5.483 17.868", "Si 3.342 -0.015 17.847", "Si 5.565 3.127 17.868", "Si 1.119 6.272 17.868", "Si 4.456 8.627 19.759", "Si 0.009 2.341 19.790", "Si 2.231 5.484 19.790", "Si 0.008 -0.016 19.781", "Si 2.230 3.129 19.790", "Si 4.453 6.271 19.788", "Si 3.342 -0.014 21.666", "Si 5.564 3.127 21.713", "Si 1.120 6.271 21.714", "Si 1.124 8.626 21.699", "Si 3.342 2.342 21.712", "Si 5.566 5.482 21.712", "Si 0.003 -0.016 23.614", "Si 2.225 3.131 23.637", "Si 4.452 6.272 23.632", "Si 4.460 8.625 23.564", "Si 0.011 2.332 23.631", "Si 2.235 5.484 23.636", "Si 1.140 8.634 25.519", "Si 3.345 2.328 25.545", "Si 5.585 5.457 25.533", "Si 3.342 -0.018 25.448", "Si 5.553 3.120 25.541", "Si 1.109 6.292 25.540", "Ge 4.362 8.660 27.428", "Ge -0.038 2.356 27.540", "Ge 2.211 5.536 27.529", "Ge -0.008 -0.059 27.489", "Ge 2.249 3.121 27.536", "Ge 4.512 6.265 27.503", "Mg 3.399 -0.111 29.632", "Ge 5.569 3.103 29.617", "Ge 1.176 6.276 29.618", "Ge 0.922 8.664 29.614", "Ge 3.265 2.437 29.618", "Ge 5.526 5.539 29.615", "Ge -0.021 -0.051 31.724", "Ge 2.240 3.127 31.691", "Ge 4.502 6.275 31.718", "Ge 4.360 8.662 31.844", "Ge -0.032 2.353 31.686", "Ge 2.217 5.531 31.702", "Ge 1.099 8.665 33.773", "Ge 3.307 2.349 33.752", "Ge 5.550 5.478 33.761", "Ge 3.375 -0.044 33.883", "Ge 5.580 3.093 33.754", "Ge 1.136 6.276 33.754", "Ge 4.432 8.641 35.911", "Ge -0.019 2.352 35.811", "Ge 2.205 5.507 35.805", "Ge 0.023 -0.034 35.828", "Ge 2.244 3.118 35.801", "Ge 4.474 6.254 35.807", "Ge 3.357 -0.026 37.926", "Ge 5.580 3.111 37.860", "Ge 1.137 6.258 37.857", "Ge 1.097 8.645 37.875", "Ge 3.312 2.362 37.857", "Ge 5.540 5.498 37.859", "Ge 0.025 -0.029 39.919", "Ge 2.246 3.117 39.906", "Ge 4.471 6.256 39.908", "Ge 4.431 8.644 39.953", "Ge -0.018 2.358 39.909", "Ge 2.204 5.503 39.908", "Ge 1.096 8.647 41.964", "Ge 3.316 2.361 41.955", "Ge 5.540 5.501 41.955", "Ge 3.359 -0.026 41.985", "Ge 5.582 3.114 41.956", "Ge 1.136 6.260 41.955", "Ge 4.431 8.645 44.021", "Ge -0.016 2.359 44.002", "Ge 2.206 5.503 44.001", "Ge 0.026 -0.027 44.008", "Ge 2.248 3.117 44.001", "Ge 4.471 6.258 44.001", "Ge 3.360 -0.026 46.060", "Ge 5.583 3.116 46.047", "Ge 1.138 6.260 46.047", "Ge 1.097 8.646 46.052", "Ge 3.318 2.360 46.047", "Ge 5.541 5.502 46.046", "Ge 0.027 -0.027 48.095", "Ge 2.249 3.117 48.091", "Ge 4.472 6.259 48.091", "Ge 4.431 8.646 48.100", "Ge -0.014 2.359 48.092", "Ge 2.208 5.503 48.091", "Ge 1.097 8.646 50.137", "Ge 3.320 2.360 50.135", "Ge 5.542 5.503 50.135", "Ge 3.361 -0.027 50.140", "Ge 5.584 3.116 50.135", "Ge 1.139 6.259 50.135", "Ge 4.430 8.647 52.183", "Ge -0.016 2.361 52.181", "Ge 2.207 5.504 52.180", "Ge 0.030 -0.029 52.182", "Ge 2.253 3.115 52.180", "Ge 4.475 6.258 52.180", "Ge 3.370 -0.033 54.236", "Ge 5.593 3.110 54.235", "Ge 1.148 6.253 54.234", "Ge 1.090 8.652 54.235", "Ge 3.312 2.365 54.234", "Ge 5.535 5.508 54.234"]}, "run_times": ["r²SCAN relaxation in our DFT code, 28 runs (168 to 169 atoms): 146 to 509 s each on 16 vCPUs (AMD EPYC, Intel Xeon).", "search of the dopant's sites with the learned potential PET-MAD (168 atoms): 547 s on 16 vCPUs (AMD EPYC).", "r²SCAN single point in our DFT code, 19 runs (2 to 169 atoms): 4 to 932 s each on 16 vCPUs (AMD EPYC).", "r²SCAN single point in our DFT code, 14 runs (168 to 336 atoms): 218 to 867 s each on 32 vCPUs (AMD EPYC, Intel Xeon).", "r²SCAN relaxation in our DFT code, 8 runs (168 to 336 atoms): 156 to 443 s each on 32 vCPUs (AMD EPYC).", "r²SCAN single point in our DFT code, 4 runs (168 atoms): 461 to 1,156 s each on 60 vCPUs (AMD EPYC, Intel Xeon).", "HSE06 single point in our DFT code, 4 runs (168 atoms): 231 to 346 s each on 60 vCPUs (AMD EPYC, Intel Xeon).", "HSE06 single point in our DFT code, 2 runs (2 atoms): 7 to 10 s each on 16 vCPUs (AMD EPYC).", "HSE06 single point in our DFT code, 4 runs (168 atoms): 98 to 150 s each on 32 vCPUs (AMD EPYC).", "r²SCAN band edges of a bulk crystal in our DFT code, 4 runs (2 atoms): 4 to 11 s each on 16 vCPUs (AMD EPYC).", "HSE06 band edges of a bulk crystal in our DFT code, 2 runs (2 atoms): 6 to 9 s each on 16 vCPUs (AMD EPYC)."]}